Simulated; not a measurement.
{"formula": "TmVO4", "space_group": "I4_1/amd", "property": "Seebeck coefficient against doping and temperature", "of": {"carriers": "electrons"}, "method": {"name": "Boltzmann equation at a constant relaxation time, on r²SCAN's bands with spin–orbit coupling", "program": "VASP 6.6.1 and BoltzTraP2 26.3.1", "known_error": "In our only tests with gaps over 1 eV in r²SCAN, on three oxides and TiCoSb, whose gaps reach 2.2 eV, it fell short of all 14 measured coefficients, typically by a third."}, "notes": ["The bands are VASP's, with its own PAW files, since our DFT code can't give spin–orbit coupling with the PAW files that we made to hold 4f in the core. So their gap without the coupling can differ from the ground state's.", "BoltzTraP2 interpolated the bands from 107 k-points that symmetry leaves distinct, and misses further points near the edges by about 1 meV.", "Each mass is that of one parabolic band with as many electrons and the same conductivity or Seebeck coefficient.", "The values without an axis are for grains of all orientations side by side.", "While one sign of carrier conducts, the coefficient depends on how the relaxation time changes with energy, and not on its length. The second set of values has scattering in proportion to the density of states, which in doped crystals missed measurements by more, nearly always falling short, and sometimes had the wrong sign.", "The highest power factor is sought among the dopings of 10¹⁷ to 10²¹ per cm³ that give the coefficient the carriers' own sign, and leave the Fermi level within 0.5 eV of the gap.", "Doping only moves the Fermi level in the static crystal's bands, which is crude at 10²¹ per cm³. Phonon drag and polarons are left out, and whether the crystal can be so doped or so heated isn't calculated.", "The remaining notes are on the crystal's structure and ground state.", "Tm is calculated as trivalent, with its 4f electrons held in the core, so their moment and levels are left out. Its PAW file is pslibrary's, regenerated with an added f projector that was set by agreement with VASP.", "Tm's empty 4f level may really lie below the conduction band, and narrow the gap.", "The gap in r²SCAN is usually too narrow, unless a real 4f level lies inside it."], "structure": {"origin_choice": 2, "cell": {"a": 7.026, "c": 6.214}, "sites": [["Tm", "4a", 0, 0.75, 0.125], ["V", "4b", 0, 0.25, 0.375], ["O", "16h", 0, 0.0639, 0.199]], "relaxed_in": "r²SCAN", "starting_structure": "a calculated one from the Materials Project"}, "values": {"net_doping_per_cm3": [1e+18, 1e+19, 1e+20, 1e+21], "seebeck_coefficient_microvolt_per_K": {"300 K": [-517, -321, -142, -38], "600 K": [-609, -411, -220, -74], "900 K": [-664, -466, -271, -105]}, "seebeck_coefficient_with_scattering_by_density_of_states_microvolt_per_K": {"300 K": [-465, -270, -102, -15], "600 K": [-555, -358, -170, -34], "900 K": [-606, -408, -215, -53]}, "seebeck_coefficient_by_axis_microvolt_per_K": {"a": {"300 K": [-518, -321, -142, -39], "600 K": [-610, -412, -221, -75], "900 K": [-665, -467, -272, -106]}, "c": {"300 K": [-517, -320, -141, -37], "600 K": [-608, -410, -219, -72], "900 K": [-662, -464, -270, -105]}}, "conductivity_over_relaxation_time_1e18_per_ohm_m_s": {"300 K": [0.023, 0.23, 2.2, 18], "600 K": [0.021, 0.21, 2.1, 18], "900 K": [0.02, 0.2, 1.9, 16]}, "conductivity_over_relaxation_time_by_axis_1e18_per_ohm_m_s": {"a": {"300 K": [0.02, 0.2, 2.0, 16], "600 K": [0.019, 0.19, 1.9, 16], "900 K": [0.018, 0.18, 1.7, 15]}, "c": {"300 K": [0.028, 0.28, 2.7, 22], "600 K": [0.026, 0.26, 2.5, 21], "900 K": [0.024, 0.24, 2.3, 19]}}, "fermi_level_above_the_conduction_band_bottom_eV": {"300 K": [-0.09, -0.03, 0.05, 0.27], "600 K": [-0.24, -0.12, 0.02, 0.26], "900 K": [-0.41, -0.23, -0.04, 0.23]}, "conductivity_mass_in_electron_masses": {"300 K": [1.2, 1.2, 1.3, 1.5], "600 K": [1.3, 1.3, 1.4, 1.6], "900 K": [1.4, 1.4, 1.5, 1.7]}, "seebeck_mass_in_electron_masses": {"300 K": [1.2, 1.2, 1.2, 1.3], "600 K": [1.2, 1.2, 1.2, 1.3], "900 K": [1.2, 1.2, 1.3, 1.3]}, "highest_power_factor_over_relaxation_time_1e10_W_per_m_K2_s": {"300 K": 4.5, "600 K": 12, "900 K": 20}, "doping_at_that_power_factor_per_cm3": {"300 K": 1e+20, "600 K": 3e+20, "900 K": 5e+20}, "seebeck_coefficient_at_that_power_factor_microvolt_per_K": {"300 K": -137, "600 K": -140, "900 K": -151}, "gap_of_these_bands_eV": 3.31}, "ground_state": {"method": "r²SCAN", "program": "our DFT code", "energy_above_hull_meV_per_atom": 0, "magnetic_order_without_4f_moments": "none"}, "notes_on_the_results": {"notes": ["The bands have a gap of 3.31 eV, against a gap of 3.31 eV without spin–orbit coupling. The 4f electrons of Tm are held in the core. That leaves out their moments, which would scatter the carriers, and their levels, which may lie in the gap and trap them.", "Within 0.3 eV of their bottom, the conduction bands have minima at Γ (one valley)."]}, "run_times": {"this_property": ["VASP, r²SCAN single point, 2 runs (12 atoms): 67 s (32 k-points, light settings) and 2.4 min (5×5×5 k-mesh) on 4 vCPUs (AMD EPYC).", "VASP, r²SCAN single point with band energies (12 atoms, 4×4×4 k-mesh, bands at 79 k-points): 8.0 min on 4 vCPUs (AMD EPYC).", "VASP, r²SCAN+SOC single point with band energies, 2 runs (12 atoms, 4×4×4 k-mesh): 8.7 min (bands at 36 k-points) and 15 min (bands at 99 k-points) on 16 vCPUs (AMD EPYC).", "BoltzTraP2, band interpolation and Boltzmann transport (12 atoms, 12 bands, 107 irreducible k-points): 6 s on 4 vCPUs (AMD EPYC).", "BoltzTraP2, band interpolation and search for valleys (12 atoms, 12 bands, 107 irreducible k-points): 2 s on 4 vCPUs (AMD EPYC).", "Together these used 7.1 vCPU-hours."]}}